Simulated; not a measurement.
{"formula": "V3NiRu4", "space_group": "I4/mmm", "property": "optical response and colour of a metal", "method": {"name": "r²SCAN", "program": "dft", "known_error": "In our tests on 21 metals, its reflectance near 633 nm missed the measured one by 4 percentage points in the median, but by 19 to 28 in copper, TiN and AuAl₂, and in an earlier test by 38 in VN."}, "notes": ["The spectrum is that of independent particles, without local fields or spin–orbit coupling. The free electrons' damping isn't calculated, but taken as 0.1 eV. The transitions between bands are smeared by 0.1 eV, and their lifetimes, which would smooth peaks and dips, are left out.", "A reflectance is a flat surface's at normal incidence, and the colour is that of its mirror reflection in daylight. They and ε are means over polarisations. The film is free-standing and has that mean ε, and the sunlight is AM1.5G. The sphere is far smaller than the wavelength, and a value for a range is a mean over photon energy. The dip is the lowest clear local minimum from 390 to 750 nm, and its place is only rough.", "These are the figures of the magnetic order that is given, and can change much with that order. The plasma energy and colour can be far off if the moments are false.", "The lowest plasmon is taken as the first energy at which ε₁ rises through zero with an ε₂ under 2, or under 5 if that zero is sharp. The strongest peak of energy loss can lie far higher. Over 8 eV ε₁ often grazes zero, so the plasmon can be many eV wide, and another zero could have counted. Its energy hasn't been tested against measurement.", "The remaining notes are on the crystal's structure and ground state.", "r²SCAN can give a metal moments that are too large, or that the real one lacks, and can choose the wrong order."], "structure": {"cell": {"a": 4.214, "c": 11.769}, "sites": [["V", "2a", 0, 0, 0], ["V", "4e", 0, 0, 0.2608], ["Ni", "2b", 0, 0, 0.5], ["Ru", "8g", 0, 0.5, 0.1286]], "relaxed_in": "r²SCAN", "starting_structure": "a calculated one from the Alexandria database"}, "values": {"unscreened_plasma_energy_of_free_electrons_eV": 3.83, "least_unscreened_plasma_energy_over_polarisations_eV": 3.77, "polarisation_of_plasmon_and_onset": "none, as they are those of the mean ε", "lowest_plasmon_eV": 10.63, "interband_onset_eV": null, "reflectance_percent": {"450 nm": 65, "550 nm": 65, "633 nm": 67, "650 nm": 67}, "permittivity_at_633_nm": {"ε1": -2.4, "ε2": 47}, "dip_in_reflectance": {"wavelength_nm": 500, "reflectance_percent": 63}, "interband_ε2": {"0.5 eV": 49, "0.75 eV": 62, "1 eV": 69, "1.25 eV": 68, "1.5 eV": 60, "2 eV": 45, "3 eV": 33, "5 eV": 11}, "plasmonic_quality_−ε1/ε2_at_633_nm": 0.05, "colour_CIELAB": {"L*": 85, "a*": 1, "b*": 0, "C*": 1}, "sunlight_absorbed_by_an_opaque_piece_percent": 33, "daylight_through_a_10_nm_film_percent": 9, "width_of_hyperbolic_range_eV": 0.0, "absorption_of_a_small_sphere_in_water_um2_per_um3": {"400 to 700 nm": 6.9, "700 to 1350 nm": 2.2}, "mean_interband_ε2_from_800_to_2500_nm": 64}, "ground_state": {"method": "r²SCAN", "program": "dft", "energy_above_hull_meV_per_atom": 30, "magnetic_order": "ferromagnetic"}, "notes_on_the_results": {"notes": ["The free electrons' plasma energy is 3.83 eV (3.9 across c and 3.8 along c). The mean ε₁ first rises through zero at 0.44 eV, but with an ε₂ of 61 that is too damped to count as a plasmon. The lowest zero that is sharp, or has little loss, is the plasmon at 10.63 eV.", "Up to 8 eV, the mean ε₂ of the transitions between bands has a local peak of 75 at 1.1 eV. It is already over 1 at 0.3 eV, the lowest energy that is looked at, so no onset is given. A clear window, in which it stays under 1 just above the plasmon, is looked for only where the plasmon lies under 5 eV.", "At 633 nm, by axis, ε is 0.30 + 48i across c and −7.7 + 44i along c.", "The absorption of a small sphere of it in water has no strong, clear peak between 0.5 and 5 eV, but rises to 38 μm² per μm³ by 5 eV. The sphere's plasmon needs ε₁ near −3.5 and a small ε₂.", "From 1.64 eV to 1.97 eV, ε₁ is negative for one polarisation and positive for another. But to count as hyperbolic it has to be larger in size than ε₂ in both, and no such range is 0.05 eV wide. Within that stretch it comes nearest at 1.80 eV, where ε is 4.4 + 48i across c and −6.3 + 53i along c."]}, "run_times": {"this_property": ["r²SCAN single point with independent-particle optics (8 atoms, 864 k-points, 135 bands, k·p interpolation between the k-points, spin-polarised): 3.4 min on 4 vCPUs (AMD EPYC)."]}}